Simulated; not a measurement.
{"subject": "Segregation of Sb in place of Si to the coincidence interface of Si-terminated CoSi2(111) with Ta-terminated WC-type TaN(0001)", "series": ["Guests in place of Si at the coincidence interface of Si-terminated CoSi2(111) with Ta-terminated WC-type TaN(0001), in which the guest changes", "Sb in place of Si at the interfaces of CoSi2 (fluorite), in which the other material or the faces that meet changes"], "method": "Plane-wave PAW r²SCAN, at a cutoff of 510 eV, with no spin–orbit coupling, zero-point energy or entropy. The periodic cell has 189 sites and one guest for every 0.86 nm² of the interface, 9.9 Å from its images. Its size is fixed, and its second interface, whose atoms are held, is 15.5 Å away across the CoSi2. The learned potential PET-MAD proposed forms at the interface from 78 starts. r²SCAN relaxed 7 of those forms, mostly the likeliest to be lowest. The perfect crystal, in a cell of 96 sites, was searched likewise. Throughout, the perfect crystal included, the guest replaces one Si atom. It may prefer another sort of site, which isn't compared here. A guest beside a vacancy wasn't tried, and a large one may lie lower there. Nor was it tried on the sites of the TaN or inside that, where it may lie lower. Relaxations ran to 0.015 eV/Å, looser than the program's default, on 4 k-points with a Gaussian smearing of 0.25 eV. Each energy is a single point on 24 k-points, at a smearing of 0.15 eV, with a search for lower electronic states, extrapolated to no smearing. In those the program solves a few k-points and interpolates to the rest, which isn't its default, and the search's trials take a coarser mesh. The other cells' meshes are about as dense. The other methods are such single points on r²SCAN's lowest structures, scaled to their own volume of CoSi2: PBEsol (480 eV, lengths × 0.9993) and RPBE (480 eV, lengths × 1.0144). Neighbours are an element's atoms up to 1.25 times as far as its nearest. A segregation energy is a form's energy less that of the guest's lowest form in the perfect crystal, so a negative one means that the interface binds it. Whether the guest would dissolve or precipitate isn't tested.", "known_errors": "In our tests on 6 cases at interfaces, twice the area moved the lowest segregation energy by 0.04 eV on average (8% of the mean size, and at most 0.11 eV), and the change in the work of separation by 0.07 eV on average (8% of the mean size, and at most 0.18 eV). Harder searches on other potentials found a form over 0.05 eV lower, in the bulk or at the interface, in none of 20 random cases, and on the faces in 4 of 20. None of those tests had a compound wire or SiO2. ", "lab_check": "Too few measurements could be compared to pass or fail our segregation energies at interfaces. Against the only one, a loosely measured enthalpy at Al's interface with Al₂O₃, r²SCAN bound the guest too weakly, by 57% of the measured size.", "clean_interface": {"method": "r²SCAN", "surface_cells_of_wire_and_partner": [7, 12], "angle_between_their_shortest_lattice_vectors_deg": 10.9, "wire_strain_percent": 0, "partner_principal_strains_percent": [-2.2, -2.2], "wire_thickness_A": 15.5, "partner_thickness_A": 11.0, "wire_atoms_in_a_full_layer": 21, "wire_atoms_added_at_the_interface": 0, "wires_outer_layers": [{"atoms": 21, "spacing_from_the_partners_first_layer_A": 2.78}], "pairs_across_the_interface": {"Co-N": {"shortest_A": 3.96}, "Co-Ta": {"shortest_A": 2.75, "within_3.55_A": {"pairs_per_nm2": 21.0, "mean_A": 3.06}}, "Si-N": {"shortest_A": 3.57}, "Si-Ta": {"shortest_A": 2.42, "within_3.37_A": {"pairs_per_nm2": 25.7, "mean_A": 2.79}}}, "a_layer_of_the_wire": "It has 3 planes, over which its values are means. The outermost plane is 2.15 Å from the partner's first layer.", "work_of_separation_J_m2": 3.88, "work_of_parting_one_layer_within_the_wire_J_m2": 2.96, "found_by": "learned potentials' searches over translations and the number of the wire's formula units, with the lowest forms relaxed in r²SCAN. The orientation and termination were chosen, and the interface was kept sharp."}, "in_the_perfect_crystal": [{"form": "in place of Si", "r²SCAN": {"site_without_the_guest": {"neighbours": "4 Co at a mean 2.30 Å and 6 Si at a mean 2.66 Å", "Voronoi_volume_A3": 13.5}, "guest_to_neighbours_A": {"Co": [2.4, 2.4, 2.4, 2.4], "Si": [2.75, 2.75, 2.75, 2.75, 2.75, 2.75]}, "guest_Voronoi_volume_A3": 15.0, "largest_move_of_the_host_A": 0.1, "guest_Bader_charge_e": 0.32}}], "at_the_interface": [{"form": "in place of Si, 2.4 Å from the plane", "such_places_per_nm2": 1.17, "r²SCAN": {"site_without_the_guest": {"neighbours": "4 Co at a mean 2.32 Å and 6 Si at a mean 2.68 Å", "Voronoi_volume_A3": 13.5}, "guest_to_neighbours_A": {"Co": [2.42, 2.45, 2.46, 2.46], "Si": [2.79, 2.81, 2.82, 2.83, 2.83, 2.84]}, "guest_Voronoi_volume_A3": 15.8, "largest_move_of_the_host_A": 0.32, "guest_Bader_charge_e": 0.28, "segregation_energy_eV": -0.17}}, {"form": "in place of Si, 2.5 Å from the plane", "such_places_per_nm2": 1.17, "r²SCAN": {"site_without_the_guest": {"neighbours": "4 Co at a mean 2.34 Å and 6 Si at a mean 2.61 Å", "Voronoi_volume_A3": 13.1}, "guest_off_that_site_A": 0.39, "guest_to_neighbours_A": {"Co": [2.42, 2.45, 2.46, 2.47], "Si": [2.78, 2.79, 2.8, 2.81, 2.83, 2.88]}, "guest_Voronoi_volume_A3": 15.7, "largest_move_of_the_host_A": 0.87, "guest_Bader_charge_e": 0.27, "segregation_energy_eV": 0.0}}, {"form": "in place of Si, 1.0 Å from the plane (the roomiest site)", "such_places_per_nm2": 1.17, "r²SCAN": {"site_without_the_guest": {"neighbours": "3 Co at a mean 2.28 Å, 3 Si at a mean 2.64 Å and 3 Ta at a mean 2.70 Å", "Voronoi_volume_A3": 14.0}, "guest_to_neighbours_A": {"Co": [2.36, 2.4, 2.42], "Ta": [2.65, 2.82, 2.83], "Si": [2.72, 2.79, 2.8]}, "guest_Voronoi_volume_A3": 15.7, "largest_move_of_the_host_A": 0.17, "guest_Bader_charge_e": -0.22, "segregation_energy_eV": 0.1}}, {"form": "in place of Si, 2.5 Å from the plane", "such_places_per_nm2": 1.17, "r²SCAN": {"site_without_the_guest": {"neighbours": "4 Co at a mean 2.32 Å and 6 Si at a mean 2.62 Å", "Voronoi_volume_A3": 13.1}, "guest_off_that_site_A": 0.4, "guest_to_neighbours_A": {"Co": [2.42, 2.44, 2.45, 2.47], "Si": [2.75, 2.79, 2.8, 2.81, 2.82, 2.85]}, "guest_Voronoi_volume_A3": 15.6, "largest_move_of_the_host_A": 0.85, "guest_Bader_charge_e": 0.27, "segregation_energy_eV": 0.12}}, {"form": "in place of Si, 1.0 Å from the plane", "such_places_per_nm2": 1.17, "r²SCAN": {"site_without_the_guest": {"neighbours": "3 Co at a mean 2.28 Å, 3 Ta at a mean 2.74 Å and 3 Si at a mean 2.61 Å", "Voronoi_volume_A3": 13.8}, "guest_to_neighbours_A": {"Co": [2.35, 2.39, 2.45], "Ta": [2.61, 2.78, 2.99], "Si": [2.71, 2.73, 2.81]}, "guest_Voronoi_volume_A3": 15.5, "largest_move_of_the_host_A": 0.23, "guest_Bader_charge_e": -0.22, "segregation_energy_eV": 0.23}}, {"form": "in place of Si, 1.0 Å from the plane", "such_places_per_nm2": 1.17, "r²SCAN": {"site_without_the_guest": {"neighbours": "3 Co at a mean 2.28 Å, 3 Si at a mean 2.62 Å and 3 Ta at a mean 2.72 Å", "Voronoi_volume_A3": 13.7}, "guest_to_neighbours_A": {"Co": [2.35, 2.39, 2.47], "Ta": [2.58, 2.88, 2.96], "Si": [2.62, 2.78, 2.8]}, "guest_Voronoi_volume_A3": 15.6, "largest_move_of_the_host_A": 0.25, "guest_Bader_charge_e": -0.22, "segregation_energy_eV": 0.25}}, {"form": "in place of Si, 1.1 Å from the plane (the tightest site)", "such_places_per_nm2": 1.17, "r²SCAN": {"site_without_the_guest": {"neighbours": "3 Co at a mean 2.20 Å, 3 Si at a mean 2.57 Å and 3 Ta at a mean 2.72 Å", "Voronoi_volume_A3": 12.6}, "guest_off_that_site_A": 0.58, "guest_to_neighbours_A": {"Co": [2.37, 2.38, 2.46], "Ta": [2.57, 2.85], "Si": [2.65, 2.73, 2.79]}, "guest_Voronoi_volume_A3": 15.5, "largest_move_of_the_host_A": 0.78, "guest_Bader_charge_e": -0.2, "segregation_energy_eV": 0.63}}], "lowest_form": {"segregation_energy_eV": {"r²SCAN": -0.17, "PBEsol": -0.27, "RPBE": -0.3}, "agreement": "The methods agree on the sign. In r²SCAN, PBEsol and RPBE the interface binds the guest. They span 0.13 eV, or 43% of the largest."}, "cohesion": {"method": "The cell is parted between its two materials by 13 Å of vacuum, with a dipole correction, and relaxed. The change in the work of separation is the guest's energy on the faces less that in its lowest form at the interface (Rice and Wang's measure), so a positive one strengthens it and a negative one embrittles it. This is ideal brittle parting, with no plasticity, and it matters only as far as the guest gathers there. r²SCAN relaxed 2 of the potential's forms on the faces. The two materials stay joined at the cell's second interface.", "lab_check": "This sort missed its lab check, of the sign of a guest's effect on adhesion. With the guest in the lowest form that counted on either face, r²SCAN (in some cases r²SCAN+rVV10) had the right sign in 12 of 13 cases where it lowers a measured adhesion, and in 6 of 11 where it raises one (3 of 11 before we found values on oxides' faces unsound, and stopped counting them). With the guest kept on the wire's face those were 9 of 13 and 9 of 11. Most of the measurements are loose, and a bare face can be far more reactive than a real one.", "with_the_guest_on_the_face_of_the_wire": {"form": "in place of Si, 0.6 Å beyond the outermost plane of the face of CoSi2", "r²SCAN": {"site_without_the_guest": {"neighbours": "3 Co at a mean 2.27 Å and 3 Si at a mean 2.59 Å"}, "guest_off_that_site_A": 0.58, "guest_to_neighbours_A": {"Co": [2.5, 2.5, 2.5], "Si": [2.94, 2.95, 2.95]}, "largest_move_of_the_host_A": 0.05, "guest_Bader_charge_e": 0.25, "change_in_work_function_eV": -0.21, "segregation_energy_eV": -2.36}, "change_in_work_of_separation_eV_per_guest": {"r²SCAN": -2.19, "PBEsol": -1.95, "RPBE": -1.89}, "at_this_coverage": {"r²SCAN": {"J_m2": -0.41, "percent_of_the_clean_work": -10.6}}, "agreement": "The methods agree on the sign. In r²SCAN, PBEsol and RPBE it lowers the work of this parting, which may not be the easiest. They span 0.30 eV, or 14% of the largest."}, "with_the_guest_on_the_face_of_the_other_material": "No form there counted, so there's no value, though that parting may be the easier one.", "notes_on_the_results": {"doubts": ["The clean CoSi2 parts more easily within itself, so this isn't where the joint would break, and its own atoms may also gain by staying on the other face."]}}, "structure": {"about": "The lowest form at the interface, relaxed in r²SCAN, in Å, from the guest outwards. The interface is normal to z.", "cell": [[9.396, 3.255, 0.0], [-7.517, 6.51, 0.0], [-0.164, 0.915, 26.537]], "atoms": "Sb 0.00 0.00 0.00; Co 0.00 -0.08 -2.42; Co 1.96 -1.04 1.05; Co -0.14 2.14 1.21; Co -1.83 -1.28 1.05; Si -0.01 2.14 -1.79; Si 1.92 -1.18 -1.68; Si 0.12 -2.46 1.37; Si -1.91 -1.20 -1.71; Si 2.11 1.36 1.32; Si -2.24 1.00 1.42; Si 1.80 3.20 -0.18; Si -3.67 -0.09 -0.24; Si -1.87 3.19 -0.13; Si 3.74 -0.05 -0.14; Si 1.86 -3.29 -0.15; Ta -0.16 -1.37 3.53; Si -1.91 -3.30 -0.11; Si 1.89 0.98 -3.22; Si -1.87 1.02 -3.24; Si -0.03 -2.25 -3.21; Ta -1.05 1.29 3.57; Ta 1.66 0.68 3.56; Co -3.80 2.10 0.39; Co 1.85 3.17 -2.43; Co -1.86 3.21 -2.40; Co 3.81 2.21 0.41; Co 3.76 -0.11 -2.41; Co -3.72 -0.10 -2.50; Co 1.83 -3.32 -2.41; Si -0.12 4.32 1.25; Co -1.90 -3.35 -2.38; Co -0.07 -4.49 0.73; Si -3.84 -2.11 1.28; Ta -2.95 -0.86 3.46; Si 3.78 -2.38 1.32; Si -3.77 2.08 -1.81; Si 3.78 2.09 -1.80; Si -0.02 -4.43 -1.65; Si 0.00 -0.11 -4.73; Ta 2.60 -1.97 3.51; Ta 0.85 3.41 3.44; N 0.14 0.20 5.03; Ta -2.02 -3.58 3.25; Si 0.00 4.29 -3.23; Si 3.76 -2.27 -3.21; Si -3.77 -2.29 -3.22; Ta -3.92 1.85 3.37; N -1.74 -1.97 4.90; N -2.67 0.75 4.92; N 1.07 -2.53 4.94; Ta 4.52 0.15 3.42; Co 5.58 -1.06 0.89; N -0.76 2.92 4.93; N 2.97 -0.37 4.97; Si -5.58 1.07 1.30; N 2.05 2.35 4.95; Co 1.88 0.97 -5.50; Co -1.88 0.98 -5.50; Co -0.01 -2.28 -5.49; Si 5.62 -1.15 -1.57; Si -1.88 3.15 -4.73; Si 1.87 3.15 -4.74; Si 3.76 -0.11 -4.73; Si -3.76 -0.11 -4.78; Si -1.88 -3.35 -4.72; Si 1.87 -3.36 -4.73; Ta -0.17 -1.44 6.38; Si -5.65 1.00 -3.21; Si 0.00 2.06 -6.25; Ta -1.10 1.29 6.39; Si 1.88 -1.20 -6.27; Si -1.88 -1.20 -6.27; Ta 1.73 0.74 6.40; Ta -5.78 -0.42 3.41; N -4.54 -1.46 4.90; Ta 5.51 -2.50 3.37; Co 0.00 4.24 -5.50; N -3.59 3.46 4.89; Co 3.76 -2.29 -5.49; Co -3.76 -2.28 -5.50; Ta -2.99 -0.89 6.35; Ta 2.66 -1.98 6.37; Ta 0.79 3.46 6.36; N -5.48 1.26 4.88; Ta -2.04 -3.60 6.31; Si -3.77 2.06 -6.25; Si 3.75 2.06 -6.27; N 5.80 -0.89 4.83; Ta -3.92 1.82 6.34; Si -0.01 -4.44 -6.27; Ta -2.03 4.00 6.33; Ta 4.55 0.19 6.35; N 0.16 0.20 7.83; Ta -6.74 2.34 3.42; Co -5.65 0.98 -5.49; Si -1.88 0.94 -7.78; Si 1.91 0.93 -7.78; Si 0.00 -2.30 -7.78; N -1.73 -1.98 7.80; N 1.09 -2.53 7.81; N -2.67 0.74 7.81; N 2.99 -0.35 7.82; N -0.78 2.93 7.81; N 2.05 2.38 7.83; Si 5.63 -1.20 -6.25; Ta -5.79 -0.35 6.36; Co 0.04 2.02 -8.54; Si 0.01 4.22 -7.78; Co -1.87 -1.22 -8.58; Co 1.88 -1.23 -8.58; Si 3.75 -2.30 -7.77; Si -3.75 -2.28 -7.78; N -4.55 -1.43 7.82; N -3.59 3.45 7.80; Si 0.01 -0.14 -9.34; Ta -0.16 -1.43 9.25; Ta -1.10 1.29 9.26; Ta 1.73 0.74 9.28; Ta -6.74 2.36 6.35; Co -3.79 2.01 -8.55; Co 3.76 2.03 -8.58; N -5.48 1.28 7.81; Si -5.66 0.94 -7.78; Co 0.00 -4.47 -8.58; N 5.79 -0.89 7.79; Ta -2.98 -0.88 9.26; N -8.31 1.83 4.86; Ta 2.67 -1.98 9.25; Si -1.88 3.12 -9.13; Ta 0.78 3.46 9.27; Si 1.89 3.12 -9.34; Si 3.75 -0.14 -9.34; Si -3.76 -0.15 -9.34; Ta -2.04 -3.60 9.23; Si -1.88 -3.38 -9.35; Si 1.88 -3.41 -9.35; Ta -3.92 1.83 9.27; Ta -2.04 4.00 9.27; Co 5.64 -1.18 -8.55; Ta 4.54 0.20 9.27; N 0.17 0.20 10.66; N -1.73 -1.95 10.65; Si 0.03 2.01 -10.78; Ta -5.79 -0.34 9.31; N 1.08 -2.53 10.66; N -2.65 0.77 10.69; Si -1.89 -1.20 -10.82; Si 1.92 -1.25 -10.82; N 2.99 -0.36 10.69; N -0.78 2.93 10.71; N 2.04 2.37 10.76; N -8.30 1.83 7.79; Si -3.78 1.99 -10.79; Si 3.76 2.01 -10.82; Ta -6.74 2.36 9.26; Si -0.02 -4.53 -10.82; N -4.54 -1.41 10.75; N -3.60 3.45 10.70; Co 0.01 -0.16 -11.81; Co -1.88 3.10 -11.32; Si 0.00 -2.32 -11.92; N -5.49 1.29 10.75; N 5.78 -0.88 10.70; Ta -1.02 1.30 12.11; Si 5.63 -1.22 -10.79; Ta -0.16 -1.43 12.16; Ta 1.73 0.71 12.17; Co 3.67 -0.15 -11.75; Co 1.93 3.17 -11.75; Co -3.72 -0.24 -11.76; Si 1.85 1.06 -12.22; Si -1.92 1.08 -12.25; Co -1.88 -3.40 -11.83; Co 1.87 -3.42 -11.83; Ta -2.95 -0.86 12.16; Ta 2.63 -2.04 12.11; Ta 0.80 3.51 12.20; Ta -2.08 -3.53 12.10; Si -0.11 4.06 -12.25; Ta -3.89 1.79 12.19; Ta 4.49 0.20 12.19; Si -3.85 -2.42 -12.22; Ta -2.04 4.00 12.25; Si 3.92 -2.37 -12.25; Ta 3.60 2.92 12.41; Si -5.51 0.89 -12.22; N -8.33 1.83 10.68; Ta -6.77 2.39 12.15"}, "run_times": ["relaxations with the learned potential PET-MAD, which propose the guest's sites, 3 runs (96 to 189 atoms): 59 to 904 s each on 16 vCPUs (AMD EPYC, Intel Xeon).", "r²SCAN relaxation, 14 runs (96 to 189 atoms): 70 to 1,993 s each on 8 vCPUs (AMD EPYC, AMD EPYC 9755, Intel Xeon).", "r²SCAN single point, with a search for lower electronic states, in the DFT code, 2 runs (96 atoms): 396 to 477 s each on 8 vCPUs (AMD EPYC).", "PBEsol stresses of the perfect crystal, for its lattice, in the DFT code (3 atoms): 6 s on 16 vCPUs (AMD EPYC).", "PBEsol single point, with a search for lower electronic states, in the DFT code, 2 runs (96 atoms): 275 to 420 s each on 8 vCPUs (AMD EPYC, AMD EPYC 9755).", "RPBE stresses of the perfect crystal, for its lattice, in the DFT code (3 atoms): 6 s on 16 vCPUs (AMD EPYC).", "RPBE single point, with a search for lower electronic states, in the DFT code, 2 runs (96 atoms): 223 to 225 s each on 8 vCPUs (AMD EPYC).", "r²SCAN single point, with a search for lower electronic states, in the DFT code, 2 runs (189 atoms): 69 to 684 s each on one H200.", "r²SCAN single point, with a search for lower electronic states, in the DFT code, 7 runs (189 atoms): 1,310 to 7,989 s each on 16 vCPUs (AMD EPYC, Intel Xeon).", "PBEsol single point, with a search for lower electronic states, in the DFT code (189 atoms): 1,355 s on 16 vCPUs (Intel Xeon).", "PBEsol single point, with a search for lower electronic states, in the DFT code, 2 runs (189 atoms): 41 to 43 s each on one H200.", "RPBE single point, with a search for lower electronic states, in the DFT code (189 atoms): 846 s on 16 vCPUs (AMD EPYC).", "RPBE single point, with a search for lower electronic states, in the DFT code, 2 runs (189 atoms): 30 to 46 s each on one H200.", "r²SCAN relaxation (189 atoms): 21 s on one H200.", "r²SCAN relaxation, 3 runs (189 atoms): 337 to 1,074 s each on 16 vCPUs (Intel Xeon).", "r²SCAN single point, with a search for lower electronic states, in the DFT code, in which at least one calculation stopped for want of memory, 2 runs (189 atoms): 14,616 to 18,925 s each on 16 vCPUs (Intel Xeon, Intel Xeon 6975P-C).", "r²SCAN single point, with a search for lower electronic states, in the DFT code, 2 runs (189 atoms): 372 to 629 s each on one H100.", "PBEsol single point, with a search for lower electronic states, in the DFT code, 2 runs (189 atoms): 55 to 58 s each on one H100.", "RPBE single point, with a search for lower electronic states, in the DFT code, 2 runs (189 atoms): 53 to 58 s each on one H100."]}